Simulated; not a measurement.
{"formula": "C10H12O3", "space_group": "P-1", "property": "band gap", "method": {"name": "HSE06, without phonons or spin–orbit coupling, but for the values that name the coupling", "program": "dft", "known_error": "In our tests on crystals of molecules or rare-gas atoms, HSE06's gap was 2 to 4.6 eV narrower than our G₀W₀'s and 3.8 narrower than one measured band gap, though 0.3 above one edge of absorption."}, "notes": ["Coordinates of k are in the reciprocal axes of the conventional cell."], "structure": {"cell": {"a": 6.613, "b": 6.734, "c": 10.554, "alpha": 72.62, "beta": 83.16, "gamma": 67.98}, "sites": [["C", "2i", 0.0286, 0.3034, 0.4106], ["C", "2i", 0.2057, 0.5965, 0.5508], ["C", "2i", 0.2229, 0.8086, 0.1524], ["C", "2i", 0.2714, 0.7122, 0.8238], ["C", "2i", 0.307, 0.403, 0.2771], ["C", "2i", 0.3279, 0.3118, 0.941], ["C", "2i", 0.3431, 0.8761, 0.7412], ["C", "2i", 0.3751, 0.5706, 0.1913], ["C", "2i", 0.4097, 0.489, 0.8568], ["C", "2i", 0.4466, 0.1805, 0.3114], ["H", "2i", 0.0404, 0.1755, 0.3628], ["H", "2i", 0.0556, 0.8222, 0.1804], ["H", "2i", 0.1258, 0.2198, 0.5014], ["H", "2i", 0.1061, 0.756, 0.8634], ["H", "2i", 0.1537, 0.3821, 0.9612], ["H", "2i", 0.23, 0.8806, 0.0452], ["H", "2i", 0.237, 0.0499, 0.7156], ["H", "2i", 0.2677, 0.9107, 0.1995], ["H", "2i", 0.3538, 0.1834, 0.8908], ["H", "2i", 0.3946, 0.0523, 0.3786], ["H", "2i", 0.4132, 0.2288, 0.0358], ["H", "2i", 0.4349, 0.6817, 0.4471], ["O", "2i", 0.0976, 0.4717, 0.3255], ["O", "2i", 0.2737, 0.7478, 0.4691], ["O", "2i", 0.3179, 0.3985, 0.5909]], "relaxed_in": "r²SCAN+rVV10", "starting_structure": "a measured one from the Crystallography Open Database"}, "values": {"band_gap_eV": 4.61, "gap_type": "indirect", "valence_top_at": "zone-boundary point k = (0.5, 0.5, 0)", "conduction_bottom_at": "zone-boundary point k = (0, 0.5, 0.5)", "least_direct_gap_eV": 4.73, "least_direct_gap_at": "zone-boundary point k = (0, 0.5, 0.5)", "band_gap_with_spin_orbit_eV": 4.61}, "ground_state": {"method": "r²SCAN+rVV10", "program": "dft", "energy_above_hull_meV_per_atom": 153, "band_gap_eV": 3.74, "magnetic_order": "none"}, "notes_on_the_results": {"notes": ["Spin–orbit coupling doesn't change the gap in r²SCAN on this structure, and so is taken not to change HSE06's.", "The remaining notes are on the crystal's structure and ground state.", "Its volume ends 6% smaller than in the measured structure from which it began. The calculation leaves out thermal and zero-point expansion."]}, "run_times": {"this_property": ["HSE06 single point with band energies (50 atoms, 18 k-points, bands at 7 k-points): 23 s on 16 vCPUs (AMD EPYC).", "r²SCAN single point, 2 runs (50 atoms): 6 s (24 k-points) and 15 s (120 k-points) on 16 vCPUs (AMD EPYC).", "r²SCAN single point with band energies, 3 runs (50 atoms, 24 k-points): from 8 s (bands at 30 k-points) to 16 s (bands at 103 k-points) on 16 vCPUs (AMD EPYC), summing to 36 s.", "r²SCAN+SOC single point with band energies (50 atoms, 24 k-points, with a search for the band edges over many further k-points): 24 s on 16 vCPUs (AMD EPYC).", "Together these used 28 vCPU-minutes.", "Of these, the runs added for a study of the band edges with spin–orbit coupling (methods run: r²SCAN, r²SCAN+SOC) used 22 vCPU-minutes.", "A calculation may also rest on runs that weren't added for it."]}}